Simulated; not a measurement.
{"formula": "US2O9", "space_group": "P-1", "property": "dielectric response", "method": {"name": "r²SCAN perturbation theory, at 0 K", "program": "dft", "known_error": "In our tests against measurements, in r²SCAN, electronic permittivities under 5, in transition metals' compounds, were typically 10% off (4 crystals), and static ones under 20 were 4% off (85, mostly measured at room temperature), but no tested crystal had Pa or a heavier actinide."}, "notes": ["The indices and the reflectance, at normal incidence, hold well below the gap and above the vibrations, and the polarisability is by Clausius and Mossotti's relation. A single permittivity is a mean over directions, and the single index and the reflectance follow from the mean electronic permittivity. The principal indices are listed lowest first, and the birefringence is their spread.", "Tensors have x along a and y in the plane of a and b, and a Born tensor is that of the atom at its site's listed position, with a row for each direction of the field. An element's sites are numbered in the structure's order.", "The listed frequencies are harmonic, at Γ and transverse, with each degenerate set given once. Stability away from Γ wasn't calculated.", "The values leave out spin–orbit coupling.", "The remaining notes are on the crystal's structure and ground state.", "Where empty 5f levels set the gap, that in r²SCAN can be far narrower than a hybrid functional's, and we haven't tested it against measurement.", "With spin–orbit coupling a gap in r²SCAN is usually too narrow, so it needn't be nearer the real one than the gap without."], "structure": {"cell": {"a": 6.549, "b": 6.877, "c": 8.052, "alpha": 87.43, "beta": 78.79, "gamma": 75.14}, "sites": [["U", "2i", 0.2051, 0.1984, 0.2524], ["S", "2i", 0.0179, 0.7491, 0.1499], ["S", "2i", 0.3928, 0.259, 0.6448], ["O", "2i", 0.0208, 0.2873, 0.0157], ["O", "2i", 0.0312, 0.7942, 0.5998], ["O", "2i", 0.0992, 0.5651, 0.2374], ["O", "2i", 0.1429, 0.8951, 0.1457], ["O", "2i", 0.2083, 0.1381, 0.7381], ["O", "2i", 0.3323, 0.3173, 0.4812], ["O", "2i", 0.3826, 0.4198, 0.7528], ["O", "2i", 0.4157, 0.908, 0.3739], ["O", "2i", 0.4416, 0.1927, 0.1057]], "relaxed_in": "r²SCAN", "starting_structure": "a calculated one from the Materials Project"}, "values": {"static_permittivity": 6.45, "electronic_permittivity": 2.82, "ionic_permittivity": 3.64, "refractive_index": 1.68, "principal_refractive_indices": [1.64, 1.664, 1.729], "birefringence": 0.089, "reflectance_below_the_gap": 0.064, "electronic_polarisability_Å3_per_formula_unit": 15.5, "static_permittivity_tensor": [[6.18, -0.49, 0.92], [-0.49, 6.39, -0.31], [0.92, -0.31, 6.79]], "electronic_permittivity_tensor": [[2.79, -0.08, 0.12], [-0.08, 2.79, -0.05], [0.12, -0.05, 2.88]], "born_charges_e": [{"site": "U", "mean": 5.29, "tensor": [[5.17, -0.28, 0.28], [-0.24, 5.18, -0.12], [0.21, -0.16, 5.54]]}, {"site": "S1", "mean": 4.32, "tensor": [[4.19, 0.2, -0.02], [0.4, 4.31, -0.84], [0.06, 0.48, 4.45]]}, {"site": "S2", "mean": 3.84, "tensor": [[4.17, -0.64, -0.04], [-0.89, 3.26, 0.41], [-0.05, -0.78, 4.09]]}, {"site": "O1", "mean": -1.72, "tensor": [[-1.3, -0.04, -0.95], [0.06, -1.02, 0.25], [-1.14, -0.02, -2.85]]}, {"site": "O2", "mean": -1.09, "tensor": [[-1.37, -0.03, 0.73], [0.1, -0.6, -0.08], [0.75, -0.01, -1.31]]}, {"site": "O3", "mean": -1.74, "tensor": [[-0.93, 0.46, -0.23], [0.33, -3.13, 0.76], [-0.19, 0.5, -1.15]]}, {"site": "O4", "mean": -1.73, "tensor": [[-2.03, -1.31, -0.22], [-1.16, -2.2, -0.1], [-0.2, -0.24, -0.97]]}, {"site": "O5", "mean": -1.65, "tensor": [[-2.27, -0.01, 1.02], [0.15, -1.0, -0.08], [1.23, -0.01, -1.69]]}, {"site": "O6", "mean": -1.66, "tensor": [[-1.33, 0.09, -0.93], [0.15, -0.92, 0.09], [-1.12, 0.08, -2.74]]}, {"site": "O7", "mean": -1.07, "tensor": [[-0.98, -0.12, -0.15], [-0.02, -1.14, -0.39], [-0.05, -0.14, -1.09]]}, {"site": "O8", "mean": -1.68, "tensor": [[-1.92, 1.55, -0.22], [1.09, -2.18, 0.11], [-0.25, 0.34, -0.95]]}, {"site": "O9", "mean": -1.09, "tensor": [[-1.39, 0.12, 0.73], [0.03, -0.56, -0.01], [0.75, -0.04, -1.32]]}], "infrared_active_frequencies_cm-1": [102, 105, 108, 124, 143, 162, 170, 175, 191, 208, 211, 234, 239, 323, 327, 339, 426, 495, 524, 542, 559, 582, 640, 690, 779, 903, 986, 1058, 1121, 1188, 1226, 1276, 1370], "permittivity_that_each_adds": [0.18, 0.19, 0.07, 0.17, 0.26, 0.43, 0.16, 0.34, 0.2, 0.16, 0.08, 0.19, 0.19, 0.0, 0.02, 0.01, 0.0, 0.02, 0.15, 0.14, 0.01, 0.02, 0.0, 0.09, 0.09, 0.0, 0.06, 0.02, 0.0, 0.18, 0.09, 0.03, 0.03], "other_optical_frequencies_cm-1": [49, 58, 76, 81, 101, 113, 132, 153, 160, 177, 184, 203, 208, 225, 243, 249, 316, 330, 339, 426, 506, 534, 550, 562, 588, 641, 700, 786, 911, 1005, 1057, 1129, 1161, 1206, 1240, 1375], "highest_polar_longitudinal_frequency_cm-1": 1407}, "ground_state": {"method": "r²SCAN", "program": "dft", "energy_above_hull_meV_per_atom": 0, "magnetic_order": "none"}, "notes_on_the_results": {"notes": ["Of the 3.64 that the ions add to the mean permittivity, 0.43 comes from the vibration at 162 cm⁻¹ (kinetic energy 77% O and 16% U) and 0.34 from that at 175 cm⁻¹ (82% O and 11% U). The lowest vibration that adds 0.1 or more is at 102 cm⁻¹ (61% O, 24% U and 15% S), and adds 0.18. The polar vibrations' mean frequency, weighted by what each adds and taken over inverse squares, is 175 cm⁻¹.", "The lowest optical vibration's kinetic energy is 70% U and 29% O, and the highest one's 56% O and 44% S.", "The structure's symmetry forbids piezoelectricity."]}, "run_times": {"this_property": ["r²SCAN DFPT Γ-point phonons, permittivity and Born charges with their ground state (24 atoms, 48 k-points, 4×4×4 k-mesh for the field's response in a reduced basis): 52 min on 16 vCPUs (Intel Xeon)."]}}